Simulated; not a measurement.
{"step": "AlH2(CH2CHCH2)* → AlH(CH2CHCH2)* + H*", "face": "CoAl(110)", "about": "Part of a network of reactions for the thermal atomic layer deposition of CoAl on itself. The slab was cut from the crystal at rev-vdW-DF2's lattice (a = 2.839 Å), and is 6.2 Å thick, with its lowest 50% of atoms held and Al and Co outermost. It's the face that NiAl and RhAl have lowest in rev-vdW-DF2, and its surface energy is 5% above that of CoAl's own lowest, (210), at the middle of the film's range of chemical potentials. In rev-vdW-DF2's tests of this slab with Cl, CO and an adatom, a finer k-mesh than the energies' moved an energy of adsorption by up to 0.02 eV (0.8%), a wider cell (where the site was the same) by 0.006 eV (0.3%), and more held layers by 0.04 eV (1.9%), where the percentages are of those energies' mean size. The clean slab has no moment in rev-vdW-DF2, but r²SCAN+rVV10 has a magnetic state that is 41 meV an atom lower, which isn't used.", "method": "Plane-wave PAW DFT in our DFT code. rev-vdW-DF2 made the structures and vibrations, from starts that learned potentials proposed, and r²SCAN+rVV10, optB88-vdW and RPBE are single points on those structures. optB88-vdW is close kin to rev-vdW-DF2, so their agreement shows little, and RPBE has no dispersion, so it binds large fragments too weakly. A star marks what is adsorbed. Each fragment is alone in its cell on a clean face, where a film that grows is crowded and rough. Energies are electronic, with no zero-point energy unless they say so. The slab is Al32Co32, with its lowest 32 atoms held, in a cell of 0.91 nm² by 22.5 Å, with a dipole correction. Its k-mesh is 2×2 shifted for structures and 3×3 shifted for energies, which are extrapolated from a Gaussian smearing of 0.2 eV. Each energy had a search for lower electronic states. rev-vdW-DF2's also tested for a magnet, and the other methods have spin only where it found one. Wavenumbers are with the slab held still, so by the reduced mass the stretch of a bond to one of its atoms is too low, by up to about half where that atom is much the lighter. Reactants and products are each at their lowest found, and apart, from runs that aren't among those timed here. Free molecules and solids were relaxed in rev-vdW-DF2 too, in cells and meshes of their own, and each method has one cutoff for them and the slab. Atoms count as bonded within 1.22 times the sum of their covalent radii plus 0.1 Å, and hollows of different stacking aren't told apart.", "search": "The learned potential PET-MAD began 18 scans and 40 guesses with the bonds half made, and refined the lowest, which it also tried at 24 other places. Another learned potential climbed from 32 copies of the lowest tops. DFT tried 3 of the lowest paths, and a lower one may exist. Moves between sites and conformers are taken to be faster than the step. One calculator jumped between all these structures, which is the likely cause of any warning on its trajectory's energy.", "known_errors": ["Against 15 barriers of small molecules on Ru, Rh, Ir and NiAl, derived from measurements (three are those of functionals that match molecular beams, one of them RPBE), the mean absolute error was 0.41 eV (46% of the mean size) in rev-vdW-DF2, 0.50 (55%) in r²SCAN+rVV10, 0.35 (39%) in optB88-vdW and 0.16 (18%) in RPBE. On average rev-vdW-DF2 put the 7 from the gas 0.56 eV (77%) too low, the 5 splittings on the surface 0.29 eV (31%) too low and the 3 recombinations 0.28 eV (22%) too high. In rev-vdW-DF2, 29 differences between them of over 0.2 eV (0.87 on average) were 58% off, and 86% had the right sign. So rev-vdW-DF2 missed our pass mark (0.2 eV and 25%, with differences under 50% off and 85% right in sign). RPBE met it. Trends between faces are barely tested. No measured case had a halogen, a precursor or a large ligand, or was on Mo or a silicide.", "In all 26 whole reactions that were checked against tabulated enthalpies (of metal halides, carbonyls and RuO₄), all four methods put the way from the gaseous precursor to the film too far uphill, by a mean 1.6 to 1.9 eV a molecule (47% to 57% of the mean size). Their spread doesn't show this error, and how it's shared among the steps is unknown.", "A random 162 steps were searched again on PET-MAD alone, about three times as hard and from another seed. In rev-vdW-DF2 its top was over 0.1 eV lower (about 14% of a typical barrier) in 24, and that much higher in 11. Only 10 of the lower ones were converged saddles that lead to the products, and those were at most 0.5 eV lower.", "As a test of the program alone, VASP made r²SCAN+rVV10 single points on the same structures for 1099 steps of smaller fragments without spin. Its barriers differed from our DFT code's by a mean 0.004 eV (0.6% of their mean size), and by at most 0.03."], "outcome": "The top is a saddle that was converged on DFT's forces, with a negative curvature along its mode. DFT relaxations from its two sides gave the structures before and after it. Those could stop at 0.05 eV/Å, so either may be a shelf and no true minimum.", "top_above_the_reactants_eV": {"rev-vdW-DF2": 0.01, "r²SCAN+rVV10": 0.02, "optB88-vdW": 0.02, "RPBE": 0.01, "range": "0.01 eV, of values near zero (0.01 eV without RPBE)"}, "top_above_the_free_molecule_eV": {"rev-vdW-DF2": -3.57, "r²SCAN+rVV10": -4.02, "optB88-vdW": -3.43, "RPBE": -2.77, "range": "1.25 eV, 36% of their mean size (0.59 eV without RPBE)", "signs": "agree"}, "reaction_energy_eV": {"rev-vdW-DF2": -0.23, "r²SCAN+rVV10": -0.37, "optB88-vdW": -0.03, "RPBE": 0.25, "range": "0.62 eV, 282% of their mean size (0.34 eV without RPBE)", "signs": "differ, but only by RPBE's"}, "rates": {"about": "By transition-state theory, at kT/h over the highest in free energy of the top and the two sides, with no tunnelling, diffusion or count of equivalent paths. Where two fragments meet, a constant is per site, and is to be multiplied by both coverages. The adsorbate's atoms vibrate harmonically on a rigid slab, with imaginary modes and those under 50 cm⁻¹ raised to that, which understates the entropy of what is loosely bound.", "°C": [200, 300, 400], "forward": {"rev-vdW-DF2_zero_point_change_to_the_top_eV": -0.03, "rev-vdW-DF2_prefactor_over_the_top_at_300_°C_per_s": "7.9e+12", "log10_rate_constant_per_s": {"rev-vdW-DF2": [13.0, 13.1, 13.1], "r²SCAN+rVV10": [13.0, 13.0, 13.0], "optB88-vdW": [12.1, 11.9, 11.8], "RPBE": [9.1, 9.5, 9.7], "range": [3.9, 3.6, 3.4], "range_without_RPBE": [0.9, 1.2, 1.3]}}, "backward": {"rev-vdW-DF2_zero_point_change_to_the_top_eV": 0.03, "rev-vdW-DF2_prefactor_over_the_top_at_300_°C_per_s": "8.5e+14", "log10_rate_constant_per_s": {"rev-vdW-DF2": [11.8, 12.5, 13.0], "r²SCAN+rVV10": [10.3, 11.3, 11.9], "optB88-vdW": [13.0, 13.1, 13.1], "RPBE": [13.0, 13.1, 13.1], "range": [2.7, 1.8, 1.2], "range_without_RPBE": [2.7, 1.8, 1.2]}}, "from_the_gas": {"about": "Of an ideal gas that is trapped at every collision, and then either leaves or takes this step, on 15 sites a nm².", "collisions_per_site_and_s_at_10_Pa": [9600.0, 8800.0, 8100.0], "log10_chance_per_collision": {"rev-vdW-DF2": [0.0, 0.0, 0.0], "r²SCAN+rVV10": [0.0, 0.0, 0.0], "optB88-vdW": [0.0, 0.0, 0.0], "RPBE": [0.0, 0.0, 0.0], "range": [0.0, 0.0, 0.0], "range_without_RPBE": [0.0, 0.0, 0.0]}}}, "in_rev-vdW-DF2": {"apart": {"AlH2(CH2CHCH2)*": "Al to 2 Al and 2 Co; H to 1 Co (×2)", "AlH(CH2CHCH2)*": "Al to 2 Al and 2 Co; C to 1 Al and 2 Co; H to 1 Co (×3)", "H*": "H to 2 Co"}, "along_the_path": {"before": {"eV_against_the_top_on_the_structures_mesh": -0.01, "parting_Al1–H10_Å": 1.99, "bonded": "Al to 2 Al and 2 Co; H to 1 Co (×2)"}, "top": {"eV_against_the_top_on_the_structures_mesh": 0.0, "parting_Al1–H10_Å": 2.23, "bonded": "Al to 2 Al and 2 Co; H to 1 Co (×2)"}, "after": {"eV_against_the_top_on_the_structures_mesh": -0.15, "parting_Al1–H10_Å": 2.93, "bonded": "Al to 2 Al and 2 Co; H to 2 Co; H to 1 Co"}}, "at_the_top": {"bonds_to_the_slab_Å": {"Al1–Co(s)": [2.32, 2.35], "Al1–Al(s)": [2.76, 2.84], "H10–Co(s)": [1.53], "H11–Co(s)": [1.54]}, "own_bonds_Å": {"Al1–C2": 1.98, "Al1–C5": 2.55, "C2–C5": 1.49, "C5–C7": 1.35, "Al1–H11": 1.97}, "bader_charge_e": 0.4, "bader_charges_e": {"Al1": 1.78, "C2": -0.64, "C5": -0.09, "C7": -0.08}, "work_function_eV": {"clean": 5.0, "with_it": 4.43}, "d_band_centre_of_the_bonded_atoms_when_clean_eV": -0.72, "largest_move_of_a_slab_atom_Å": 0.15, "wavenumbers_cm-1": "326i 29 46 80 93 165 190 225 244 268 279 406 583 635 663 703 868 912 959 981 996 1162 1280 1383 1410 1584 1747 1751 2973 3022 3035 3049 3133", "structure_Å": "Al1 0.00 0.00 1.77; C2 -0.21 0.23 3.73; H3 -0.11 -0.70 4.31; H4 0.50 0.99 4.08; C5 -1.60 0.72 3.62; H6 -2.39 -0.03 3.69; C7 -1.97 1.99 3.32; H8 -3.01 2.26 3.18; H9 -1.23 2.79 3.23; H10 0.98 1.94 1.24; H11 -1.24 -1.48 1.41; Al(s) -1.79 1.21 -0.08; Al(s) 1.63 -1.20 -0.09; Co(s) 0.76 1.18 -0.08; Co(s) -0.91 -1.16 -0.06"}}, "notes": ["No barrier was sought between the gas and its adsorbed state.", "In RPBE the top lies below the reactants or the products, so the barrier is only the rise to the higher of those."], "run_times": ["a search for a fragment's poses with the learned potential PET-MAD (75 atoms): 283 s on 16 vCPUs (AMD EPYC).", "a search for a step's saddles with the learned potential PET-MAD (75 atoms): 373 s on 16 vCPUs (AMD EPYC).", "rev-vdW-DF2 search for a saddle and its ends in our DFT code, with the learned potential PET-MAD choosing the steps, 2 runs (75 atoms): 65 to 263 s each on 16 vCPUs (AMD EPYC).", "rev-vdW-DF2 relaxation of a slab in our DFT code (64 atoms): 17 s on 16 vCPUs (AMD EPYC).", "rev-vdW-DF2 single point on a slab in our DFT code, with a search for lower electronic states, 3 runs (64 to 75 atoms): 11 to 198 s each on 16 vCPUs (AMD EPYC).", "r²SCAN+rVV10 single point on a slab in our DFT code, with a search for lower electronic states, 2 runs (64 to 75 atoms): 62 to 74 s each on 16 vCPUs (AMD EPYC).", "optB88-vdW single point on a slab in our DFT code, with a search for lower electronic states, 2 runs (64 to 75 atoms): 23 to 26 s each on 16 vCPUs (AMD EPYC).", "RPBE single point on a slab in our DFT code, with a search for lower electronic states, 2 runs (64 to 75 atoms): 15 to 18 s each on 16 vCPUs (AMD EPYC).", "searches for saddles and their ends with a learned potential, and not DFT (75 atoms): 20 s on one shared H100.", "rev-vdW-DF2 force constants of an adsorbate by finite differences in our DFT code, 2 runs (75 atoms): 209 to 262 s each on 16 vCPUs (AMD EPYC)."]}